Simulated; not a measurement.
{"formula": "IrAs3", "space_group": "Im-3", "property": "relaxed structure and ground state", "method": {"name": "revPBE", "program": "dft", "in_general": "The crystal is relaxed with density functional theory in a plane-wave PAW code, using revPBE, a GGA functional, with spin. DFT starts from a learned potential's guess (PET-MAD or PET-OMat) where that lies near the starting structure, and from the starting structure too where the guess goes far. A few collinear magnetic orders are tried wherever a moment survives, and the relaxation keeps the starting symmetry unless such an order lowers it. All this is at 0 K, for perfectly ordered crystals, without zero-point energy, spin–orbit coupling, a Hubbard U or long-range dispersion forces."}, "structure": {"cell": {"a": 8.618}, "sites": [["Ir", "8c", 0.25, 0.25, 0.25], ["As", "24g", 0, 0.1458, 0.3479]], "relaxed_in": "revPBE", "starting_structure": "a measured one from the Crystallography Open Database", "before_relaxation": {"space_group": "Im-3", "cell": {"a": 8.467}, "sites": [["Ir", "8c", 0.25, 0.25, 0.25], ["As", "24g", 0, 0.1454, 0.3477]]}}, "values": {"volume_Å3_per_atom": 20.0, "density_g_per_cm3": 8.65, "formation_energy_eV_per_atom": -0.366, "band_gap_eV": 0.0, "magnetic_order": "none"}, "measured": ["Measured at an unlisted temperature: a = 8.467 Å (Acta Chemica Scandinavica A 28, 99, 1974; COD 9016517). The relaxed volume is 5.5% larger. In the measured cell, the relaxed fractional coordinates put every atom within 0.01 Å of its measured place."], "notes_on_the_results": {"notes": ["Relaxed IrAs₃: space group Im-3, 16 atoms in the primitive cell, 20.00 Å³ per atom, 8.65 g/cm³", "Neighbours: Ir has 6 As at 2.48 Å [IrAs₆ octahedron, angles 84 to 96°]. As has 2 Ir at 2.48 Å and 2 As at 2.51 and 2.62 Å.", "Formation energy: −0.366 eV per atom, from fcc Ir (space group Fm-3m) and grey As (space group R-3m).", "Magnetism: no moments survive from a start with parallel spins.", "Band gap (revPBE): none, or under 0.05 eV, as the valence and conduction bands touch or nearly do. They are at most 0.02 eV apart, and the search goes no further. The density of states at the Fermi level, averaged over about 0.1 eV, is under 0.02 per eV per atom."]}, "run_times": {"this_calculation": ["revPBE single point, 4 runs (16 atoms): from 5 s (5×5×5 k-mesh, light settings) to 18 s (3×3×3 k-mesh, spin-polarised) on 4 vCPUs, summing to 41 s.", "revPBE relaxation, 2 runs (16 atoms): 22 s (5×5×5 k-mesh, 2 steps) and 32 s (4×4×4 k-mesh, 5 steps) on 4 vCPUs (Intel Xeon).", "revPBE single point with band energies, 2 runs (16 atoms, 6×6×6 k-mesh): 12 s (bands at 59 k-points) and 15 s (bands at 151 k-points) on 16 vCPUs.", "revPBE single point with band energies (16 atoms, 6×6×6 k-mesh, bands at 2 k-points): 19 s on 4 vCPUs (Intel Xeon).", "Together these used 15 vCPU-minutes."]}}